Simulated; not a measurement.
{"formula": "ScZr2Ga6", "space_group": "P6/mmm", "property": "Bader charges", "method": {"name": "r²SCAN, with Bader's analysis of the density", "program": "our DFT code", "known_error": "In our tests on over 100 crystals, our DFT code's and VASP's mean charges of an element differed by 0.01 e in the median, and by about 0.3 e at most, in perchlorates, where our DFT code's match a calculation with all the electrons."}, "notes": ["A Bader charge is not an oxidation state: in a salt it's usually smaller, and in an alloy it also counts how the atoms share the space.", "Our own script averages the atoms' charges, and gives any maximum of the density on a bond between two like atoms of a non-metal or metalloid to those atoms.", "Electrons between the atoms, as in an electride, count as an atom's unless the density has a maximum there."], "values": {"mean_charges_e": {"Sc": 1.5, "Zr": 1.42, "Ga": -0.72}, "mean_basin_volumes_Å3": {"Sc": 12.2, "Zr": 16.0, "Ga": 19.4}}, "structure": {"cell": {"a": 7.099, "c": 3.677}, "sites": [["Sc", "1a", 0, 0, 0], ["Zr", "2c", "1/3", "2/3", 0], ["Ga", "6k", 0.3335, 0, 0.5]], "relaxed_in": "r²SCAN", "starting_structure": "a calculated one from the Alexandria database"}, "ground_state": {"method": "r²SCAN", "program": "our DFT code", "energy_above_hull_meV_per_atom": 61, "magnetic_order": "none"}, "run_times": {"this_property": ["Our DFT code, r²SCAN single point with Bader charges (9 atoms, 686 k-points): 15 s on 4 vCPUs (AMD EPYC)."]}}